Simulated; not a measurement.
{"formula": "Sc6Ir5Au", "space_group": "Cmmm", "property": "orbital make-up of the electronic states", "method": {"name": "r²SCAN, with Löwdin's projections of the states", "program": "our DFT code", "known_error": "In our tests on 61 crystals, our DFT code and VASP agreed within 0.05 eV on a centre and 1 point on a share nine times in ten, but another choice of orbitals often changes a share by 10 to 60% of itself, and typically moves a centre by 0.1 eV, or by 0.3 for an early metal's d and 0.7 for a metal's p."}, "notes": ["Our DFT code projects the states on free atoms' orbitals, made orthogonal by Löwdin's method, and our own script averages over energy, so counts and shares are approximate.", "A shell's centre is the mean energy of the middle 80% of its filled states, over all its element's atoms, and its marks are the means around their 10% and 90% points. Its count includes its share of the bonds, so a formally empty shell has one too.", "Energies are from the Fermi level, and states are counted down to −12 eV, or −17 for Sc 3d. A shell may have gaps between its marks, so its centre is a mean and needn't be a level. Weight in a distant band can pull a mark far out, and the centre too.", "Densities of states are of both spins, and are converged to about 5%, except beside narrow peaks and in dips. Those at the Fermi level are averaged over about 0.1 eV, so beside a steep edge they take in its tail.", "The rest of the states lies in shells that aren't named, such as most elements' outer s, or in no orbital, as between the atoms. Most metals' empty p shells aren't projected on, so their neighbours' counts and shares take in part of that weight.", "The d shell of Sc is wide enough to take in part of the neighbours' states, so its weight in the filled states and at the Fermi level can be too high.", "These states are calculated without spin–orbit coupling, which would split Au 5d and Ir 5d."], "caution": "The crystal's structure or ground state is in some doubt; see the notes after the results.", "structure": {"cell": {"a": 4.619, "b": 13.857, "c": 6.385}, "sites": [["Sc", "4k", 0, 0, 0.2449], ["Sc", "8n", 0, 0.3306, 0.2486], ["Ir", "2b", 0.5, 0, 0], ["Ir", "4i", 0, 0.1662, 0], ["Ir", "4j", 0, 0.1666, 0.5], ["Au", "2c", 0.5, 0, 0.5]], "relaxed_in": "r²SCAN", "starting_structure": "a calculated one from the Alexandria database"}, "values": {"filled_shells": {"Sc 3d": {"electrons_per_atom": 1.9, "centre_eV": -3.02, "lower_mark_eV": -5.3, "upper_mark_eV": -0.9}, "Ir 5d": {"electrons_per_atom": 8.1, "centre_eV": -3.09, "lower_mark_eV": -4.5, "upper_mark_eV": -1.8}, "Au 5d": {"electrons_per_atom": 9.5, "centre_eV": -5.68, "lower_mark_eV": -6.1, "upper_mark_eV": -4.0}}, "states_at_the_fermi_level_per_eV_per_atom": 0.39, "mean_states_per_eV_per_atom_in_ranges_from_the_fermi_level": {"−1.5 to 0 eV": 0.34, "−0.3 to 0 eV": 0.35, "0 to 0.3 eV": 0.47, "0 to 1.5 eV": 0.71}, "shares_at_the_fermi_level_percent": {"Ir 5d": 38, "Sc 3d": 32, "Au 5d": 3, "the rest": 27}, "states_at_the_fermi_level_per_eV_per_atom_of_its_element": {"Sc 3d": 0.25, "Ir 5d": 0.36, "Au 5d": 0.14}}, "ground_state": {"method": "r²SCAN", "program": "our DFT code", "energy_above_hull_meV_per_atom": 35, "magnetic_order": "ferromagnetic", "kind_of_order_is_decided_in_this_method": false}, "notes_on_the_results": {"notes": ["Within 1.5 eV of the Fermi level the density of states, per eV and atom and averaged over about 0.1 eV, is highest (1.16) at the upper end of that range. Within 1.5 eV of the Fermi level it is lowest (0.21) at −0.65 eV.", "The remaining notes are on the crystal's structure and ground state.", "The magnetic order is undecided, since the lowest states are too close to rank with confidence. DFT often gives a metal weak moments that the real one lacks, so this one's may not be real."]}, "run_times": {"this_property": ["Our DFT code, r²SCAN single point with density of states, 2 runs (12 atoms, 2,475-point k-mesh for the density of states, spin-polarised): 2.3 min (1,296 k-points) and 3.0 min (384 k-points) on 16 vCPUs."]}}